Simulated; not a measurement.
{"formula": "Zr4GaC2Bi", "space_group": "P-6m2", "property": "plasma frequency and Fermi velocity", "method": {"name": "r²SCAN", "program": "The DFT code and BoltzTraP2 26.3.1", "known_error": "In our tests on 28 metals, its plasma frequencies missed the measured ones by 13% in the median and were mostly too high, most of all in the magnets Fe and FeSn, at 1.7 and 2.6 times the measured."}, "notes": ["BoltzTraP2 interpolated the bands from 700 irreducible k-points. The sums over the Fermi surface are at 300 K, without spin–orbit coupling. The plasma frequency is Drude's, unscreened. All electrons are taken to have one mean free path λ, which isn't calculated. Correlations that make electrons heavier are left out."], "values": {"plasma_frequency_eV": 4.09, "rms_fermi_velocity_1e5_m_per_s": 6.35, "resistivity_times_mean_free_path_1e-16_ohm_m2": 19.3, "lowest_plasma_frequency_eV": 1.73, "highest_plasma_frequency_eV": 4.86, "resistivity_times_mean_free_path_along_best_axis_1e-16_ohm_m2": 13.9, "resistivity_times_mean_free_path_along_worst_axis_1e-16_ohm_m2": 84.1}, "structure": {"cell": {"a": 3.392, "c": 14.356}, "sites": [["Zr", "2g", 0, 0, 0.3287], ["Zr", "2h", "1/3", "2/3", 0.1566], ["Ga", "1a", 0, 0, 0], ["C", "2i", "2/3", "1/3", 0.2433], ["Bi", "1d", "1/3", "2/3", 0.5]], "relaxed_in": "r²SCAN", "starting_structure": "a calculated one from the Open Quantum Materials Database"}, "ground_state": {"method": "r²SCAN", "program": "dft", "energy_above_hull_meV_per_atom": 38, "magnetic_order": "none"}, "notes_on_the_results": {"notes": ["The plasma frequency is 4.86 eV in the ab plane and 1.73 along c, with a root mean square of 4.09. On their own k-mesh, these sums have 0.28 states per eV and atom at the Fermi level.", "The resistivity times λ is 13.9 × 10⁻¹⁶ Ω m² in the ab plane and 84.1 along c, with a harmonic mean of 19.3."]}, "run_times": {"this_property": ["r²SCAN single point with band energies, 2 runs (8 atoms, 432 k-points): 19 s (bands at 72 k-points) and 23 s (bands at 120 k-points) on 4 vCPUs (AMD EPYC).", "r²SCAN single point with band energies, 5 runs (8 atoms, 432 k-points): from 11 s (bands at 300 k-points) to 18 s (bands at 320 k-points) on 16 vCPUs (AMD EPYC), summing to 77 s.", "BoltzTraP2, band interpolation and Boltzmann transport, 4 runs (8 atoms, 7 bands): from 5 s (120 irreducible k-points) to 11 s (72 irreducible k-points) on 4 vCPUs (AMD EPYC), summing to 32 s.", "Together these used 25 vCPU-minutes."]}}